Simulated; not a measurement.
{"formula": "TmAs", "space_group": "Fm-3m", "property": "surface energy and work function", "of": {"face": "(1 1 1)", "termination": "half a plane of Tm, with As at 1.65 Å beneath it as cut"}, "method": {"name": "r²SCAN on a slab", "program": "our DFT code", "known_error": "In our r²SCAN tests, work functions were 0.2 eV too low on average and up to 0.7 (37 faces of 16 crystals), and five elements' mean surface energies within 21% of measurement; compounds' are untested."}, "notes": ["The surface stress is rough: in our test on one face of a metal, it went from 0.8 to 1.9 N/m with the mesh and the thickness.", "The cut leaves half of one plane on each side, and a face that ends in a whole plane can have very different values.", "The cut breaks 21.2 Tm–As (2.86 Å) bonds per nm², for the two new faces together.", "The slab is bare and stoichiometric. A learned potential (PET-OMat) chose its cut and starting positions, from which r²SCAN relaxed it. A reconstruction may have been missed, and no other thickness was tried.", "The remaining notes are on the crystal's structure and ground state.", "Tm is calculated as trivalent, with its 4f electrons held in the core, so their moment and levels are left out. Its PAW file is pslibrary's, regenerated with an added f projector that was set by agreement with VASP."], "values": {"surface_energy_J_per_m2": 1.94, "work_function_eV": 2.05, "tensile_surface_stress_averaged_over_directions_N_per_m": -1.1, "outer_atoms_move_out_from_slab_middle_A": {"Tm": -0.47}}, "structure": {"cell": {"a": 5.719}, "sites": [["Tm", "4a", 0, 0, 0], ["As", "4b", 0.5, 0.5, 0.5]], "relaxed_in": "r²SCAN", "starting_structure": "a measured one from the Crystallography Open Database", "slab": {"atoms": 20, "thickness_A": 16.5, "surface_cell": {"a": 4.04, "b": 7.0, "gamma": 90.0}}}, "ground_state": {"method": "r²SCAN", "program": "our DFT code", "energy_above_hull_meV_per_atom": 0, "magnetic_order_without_4f_moments": "none"}, "run_times": {"this_property": ["The learned potential PET-OMat, first guess at the structure, which DFT may not use (2 atoms): 8 s on 4 vCPUs (AMD EPYC).", "The learned potential PET-OMat, screening and relaxations of candidate slabs, 3 runs (at most 112 atoms): from 19 s (1 face) to 34 s (7 faces) on 16 vCPUs, summing to 76 s.", "Our DFT code, r²SCAN relaxation in a fixed cell, 4 runs (cell with vacuum): from 12 s (10 atoms, 81 k-points, 4 steps) to 2.8 min (20 atoms, 54 k-points, 5 steps) on 16 vCPUs (Intel Xeon), summing to 5.3 min.", "Our DFT code, r²SCAN single point, 5 runs: from 36 s (2 atoms, 4,508 k-points) to 2.6 min (4 atoms, 2,310 k-points) on 4 vCPUs (Intel Xeon), summing to 8.0 min.", "Our DFT code, r²SCAN single point, 3 runs (cell with vacuum): from 20 s (16 atoms, 140 k-points) to 4.2 min (20 atoms, 112 k-points) on 16 vCPUs (Intel Xeon), summing to 5.3 min.", "Together these used 3.7 vCPU-hours.", "These runs were for 4 cuts of its faces together."]}}